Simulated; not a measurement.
{"formula": "AlTaO4", "space_group": "I4_1md", "property": "point defect", "of": {"defect": "Si on Al's site"}, "method": {"name": "r²SCAN supercell at one k-point, searched from several starting structures in PBEsol, corrected for its size, and set against HSE06's band edges", "program": "VASP 6.6.1, with our DFT code for the band edges and the permittivity, and pydefect 0.10.1 for the correction"}, "notes": ["Charges from +1 to −1 were calculated, in a supercell of 96 atoms whose images lie 10.9 Å apart. There, at one mean-value k-point, away from Γ, VASP relaxed eleven defect structures with PBEsol, and then, with r²SCAN, the best at each charge that the defect held. A relaxation stops, often at its first step in the second functional, once it is predicted to gain under 4 meV more in the first or 8 meV in the second, and that gain is counted. One that runs out of steps may have up to 50 meV left. The size correction (after Kumagai and Oba) uses a static permittivity of 18 to 35 by axis.", "Only the nearest neighbours are listed, so longer bonds may be left out. In such a compound of Ta, HSE06's gap may be too wide as well as too narrow, and the levels' depths err with it. The edges' error also passes into the formation energies of charged states, and of those with a shallow or localised carrier.", "The remaining notes are on the crystal's structure and ground state.", "In a wide-gap oxide of Ti, V, Nb, Ta, Mo or W, the gap in r²SCAN is typically 0 to 15% below the measured edge of absorption, by our tests."], "values": {"host_band_gap_eV": 4.28, "stable_charges": [1, 0], "further_charges_may_be_stable": true, "transition_levels": [{"charges": "+1/0", "above_valence_band_eV": 3.5, "below_conduction_band_eV": 0.77, "kind": "electron localised at the defect"}], "formation_energy_with_fermi_level_at_valence_band_top_eV": {"+1": -2.22, "0": 1.28, "-1": 5.9}, "formation_energy_with_fermi_level_in_mid_gap_eV": -0.08, "growth_for_these_energies": {"favours_the_defect": "most", "chemical_potentials_from_elements_at_0_K_eV": {"Si": -0.89, "Al": -2.1}, "in_equilibrium_with": ["the phases into which the crystal would decompose, in its place", "solid Al₂O₃ from the Materials Project", "solid Ta₂O₅ (structure by analogy)", "solid Ta₅Si₃ from the Materials Project", "solid Al₂SiO₅ from the Materials Project"]}, "unpaired_electrons": {"+1": 0, "0": 1}, "capture_of_a_carrier": {"charge_before": 0, "captures": "hole", "zero_phonon_line_eV": 3.5, "relaxation_energy_eV": 0.93, "mean_phonon_energy_meV": 81, "huang_rhys_factor": 11.4, "classical_barrier_to_nonradiative_capture_eV": 1.78, "emission_peak_if_radiative_eV": 2.57, "emission_width_at_300_K_eV": 0.68}}, "structure": {"cell": {"a": 6.468, "c": 5.914}, "sites": [["Al", "4a", 0, 0, 0], ["Ta", "4a", 0, 0, 0.4895], ["O", "8b", 0, 0.1941, 0.7623], ["O", "8b", 0, 0.1997, 0.2486]], "relaxed_in": "r²SCAN", "starting_structure": "a calculated one from the Alexandria database"}, "ground_state": {"method": "r²SCAN", "program": "our DFT code", "energy_above_hull_meV_per_atom": 42, "magnetic_order": "none"}, "notes_on_the_results": {"notes": ["Aligned by the mean electrostatic potential, HSE06's valence-band top lies 0.77 eV below r²SCAN's, and its conduction-band bottom 0.31 eV above r²SCAN's, whose gap is 3.19 eV with the supercell's settings. These values leave out spin–orbit coupling, which narrows the ground state's gap by 0.03 eV. Unless it is said below, a deep level stays put while those edges move, so its depth changes by that edge's shift.", "At the level (+1/0) the electron is localised on a single Ta (one with 6 O neighbours). Its energy is taken from the orbital that it fills, in the distorted cell with that orbital empty, since r²SCAN would spread it out, and moves with the conduction-band bottom from r²SCAN to HSE06. It isn't known whether the defect can turn negative, since no starting structure put a second electron into the first one's distortion.", "At a charge of +1, it has 6 O at 1.79 to 1.87 Å, where Al had 6 O at 1.88 to 1.96 Å. At a charge of 0 the defect has the localised electron. 80% of its orbital is on one Ta. The Ta's 6 bonds to O, of 1.97 to 2.00 Å, lengthen by between 0.01 and 0.10 Å.", "These energies put the crystal 14 meV per atom above its competing phases of other formulas, which is within the functional's error, so it is taken as level with them, which narrows the chemical potentials' range or fixes them.", "At a charge of 0 the defect can capture a hole from the valence-band top, which frees 3.50 eV. The atoms then move, by 1.6 amu^½ Å in mass-weighted distance, and give 0.93 eV to phonons, so the emission peaks at 2.57 eV. Of that relaxation, 0.38 eV is the correction for the cell's size, mostly for the ions' polarisation beyond it. The motion and its forces are only those within the cell. By the forces that set off that motion, the phonons' mean energy is 81 meV, and so the Huang–Rhys factor is 11. That makes the band 0.65 eV wide at half its height in the cold, and 0.68 eV at 300 K. The two states' parabolas cross 1.8 eV up, which is the classical barrier to capture without light. Any error in HSE06's gap passes into these energies. Stiff modes rule the phonons' mean energy, so the Huang–Rhys factor is a lower bound. The hole is taken from its band's edge, though by this method it first traps itself in this crystal, by 0.43 eV, which would lower the zero-phonon line by as much. In our tests in GaN, this method's emission peaks were 0.15 to 0.9 eV too low.", "By this method an electron also traps itself in the perfect crystal, by 0.26 eV, so no more than the rest of its depth binds it to the defect.", "O₂ is taken as no richer than at 1000 K and 1 bar, and all else is at 0 K. With the Fermi level less than 2.22 eV above the valence-band top its energy is below zero, so it would form until it had pushed the Fermi level back.", "The remaining notes are on the crystal's structure and ground state.", "The crystal lies 42 meV per atom above another structure of this formula, a measured one (COD 9004254) in space group Pbcn."], "on_the_method": {"known_error": "Twenty donors' levels were 0.15 eV from measured ones on average, but the seven deeper than 0.1 eV were 0.4 off and the worst 1.4; formation energies were 0.5 eV off for Schottky and Frenkel pairs, nearly all in halides, and a like calculation of neutral oxygen vacancies was 0.8 eV off."}}, "run_times": {"this_property": ["Our DFT code, r²SCAN single point (12 atoms, 72 k-points): 15 s on 4 vCPUs (Intel Xeon).", "Our DFT code, HSE06 single point (12 atoms, 45 k-points): 11 s on 16 vCPUs (AMD EPYC).", "Our DFT code, r²SCAN single point with band energies (12 atoms, 192 k-points, bands at 4 k-points): 7 s on 4 vCPUs (Intel Xeon).", "Our DFT code, r²SCAN DFPT Γ-point phonons, permittivity and Born charges with their ground state (12 atoms, 72 k-points, further k-points of its own for the field's response): 22 s on 16 vCPUs (AMD EPYC).", "pydefect, finite-size charge corrections, 20 runs: 2 to 4 s each on 4 vCPUs, summing to 50 s.", "Its runs, timed or not, include those on the perfect crystal, and any on an element, but not those behind its hull of competing phases."]}}